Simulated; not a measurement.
{"formula": "Zr5IrCu4", "space_group": "P4/mmm", "property": "relaxed structure and formation energy", "method": {"name": "r²SCAN", "program": "dft", "known_error": "On alloys and other crystals with few anions or none in our tests, it missed measured formation enthalpies by 0.05 eV per atom and volumes by 1.5% on average. Its competing phases and elements may have used any of our builds. Put on one zero, their energies agreed within 0.13 meV per atom in nine of ten, but about one magnetic run in fifty ended in another state."}, "notes": ["The values with spin–orbit coupling rest on a further run, with no atom moved and the spins started along c. All the others leave it out.", "The hull is built from a list of measured and predicted phases of these elements, in the same method. Most of those were relaxed by a learned potential and then loosely by DFT, which in a few left the potential's cell as it was.", "In our tests the cohesive energies of 22 transition metals missed by 0.4 eV per atom on average, and a compound carries its elements' errors in proportion.", "The states at the Fermi level are averaged over about 0.1 eV.", "A label such as Zr1 counts that element's sites, in the structure's order.", "The formation energy is relative to ω-Zr (lower in r²SCAN than its usual form), fcc Ir and fcc Cu.", "Our list of phases has no other structure of this formula, so none was compared.", "r²SCAN can give a metal moments that are too large, or that the real one lacks, and can choose the wrong order."], "caution": "Some of these results are doubtful; see the notes after them.", "values": {"formation_energy_eV_per_atom": -0.275, "energy_above_hull_meV_per_atom": 80, "cohesive_energy_eV_per_atom": 5.39, "band_gap_eV": 0.0, "states_at_fermi_level_per_eV_per_atom": 0.62, "unenhanced_sommerfeld_coefficient_mJ_per_K2_per_mol_of_atoms": 1.46, "density_g_per_cm3": 8.59, "volume_Å3_per_atom": 17.45, "magnetic_order": "antiferromagnetic", "kind_of_order_is_decided_in_this_method": false, "net_moment_μB_per_formula_unit": 0.0, "formation_energy_with_spin_orbit_eV_per_atom": -0.273, "band_gap_with_spin_orbit_eV": 0.0, "states_at_fermi_level_with_spin_orbit_per_eV_per_atom": 0.62, "dimensions_of_bonding": 3, "is_polar": false, "nearest_neighbours_Å": {"Zr–Cu": 2.82, "Zr–Ir": 2.83}, "neighbours": {"Zr1": "8 Cu at 2.82 Å and 6 Zr (2 at 3.22 and 4 at 3.29 Å)", "Zr2": "8 Cu (4 at 2.83 and 4 at 2.84 Å) and 6 Zr (1 at 3.21, 1 at 3.22 and 4 at 3.29 Å)", "Zr3": "4 Cu at 2.83 Å, 4 Ir at 2.83 Å and 6 Zr (1 at 3.21, 1 at 3.23 and 4 at 3.29 Å)", "Ir": "8 Zr at 2.83 Å, 2 Cu at 3.21 Å and 4 Ir at 3.29 Å", "Cu1": "8 Zr (4 at 2.82 and 4 at 2.84 Å) and 6 Cu (1 at 3.19, 1 at 3.23 and 4 at 3.29 Å)", "Cu2": "8 Zr at 2.83 Å, 1 Ir at 3.21 Å and 5 Cu (1 at 3.23 and 4 at 3.29 Å)"}, "lowest_mixture_of_other_formulas": [{"formula": "Zr7Cu10", "space_group": "Cmce", "share_of_atoms": 0.654, "formation_energy_eV_per_atom": -0.183, "structure_is_from": "the Materials Project"}, {"formula": "Zr2Ir", "space_group": "Pnma", "share_of_atoms": 0.3, "formation_energy_eV_per_atom": -0.765, "structure_is_from": "Alexandria"}, {"formula": "Zr2Cu", "space_group": "I4/mmm", "share_of_atoms": 0.046, "formation_energy_eV_per_atom": -0.128, "structure_is_from": "the Materials Project"}], "energy_above_that_mixture_meV_per_atom": 80}, "structure": {"cell": {"a": 3.293, "c": 16.089}, "sites": [["Zr", "1a", 0, 0, 0], ["Zr", "2g", 0, 0, 0.2004], ["Zr", "2g", 0, 0, 0.3996], ["Ir", "1d", 0.5, 0.5, 0.5], ["Cu", "2h", 0.5, 0.5, 0.0993], ["Cu", "2h", 0.5, 0.5, 0.3002]], "relaxed_in": "r²SCAN", "before_relaxation": {"source": "a calculated one from the Alexandria database", "space_group": "P4/mmm", "cell": {"a": 3.307, "c": 16.233}, "sites": [["Zr", "1a", 0, 0, 0], ["Zr", "2g", 0, 0, 0.2008], ["Zr", "2g", 0, 0, 0.4004], ["Ir", "1d", 0.5, 0.5, 0.5], ["Cu", "2h", 0.5, 0.5, 0.1005], ["Cu", "2h", 0.5, 0.5, 0.2977]]}}, "notes_on_the_results": {"notes": ["DFT reaches this structure both by itself and after a learned potential has taken the relaxation's first steps. No distortion of lower symmetry was looked for, except any that an order of spins or orbitals brings, so the crystal may be unstable against one.", "The magnetic order is undecided, since the lowest states are too close to rank with confidence."]}, "run_times": {"relaxation_and_ground_state": ["The learned potential PET-MAD, first guess at the structure, which DFT may not use (10 atoms): 16 s on 4 vCPUs (Intel Xeon).", "r²SCAN single point, 7 runs (10 atoms): from 10 s (256 k-points, light settings) to 38 s (484 k-points, spin-polarised) on 4 vCPUs, summing to 2.9 min.", "r²SCAN single point, 6 runs (spin-polarised): from 14 s (20 atoms, 128 k-points, light settings) to 66 s (40 atoms, 64 k-points, light settings) on 16 vCPUs, summing to 3.1 min.", "r²SCAN relaxation, 5 runs (spin-polarised): from 9 s (10 atoms, 256 k-points, 2 steps) to 51 s (20 atoms, 242 k-points, 4 steps) on 16 vCPUs, summing to 2.0 min.", "r²SCAN single point, 6 runs (20 atoms, 128 k-points, spin-polarised, light settings): 41 s to 4.9 min each on 16 vCPUs, summing to 13 min.", "r²SCAN single point with band energies (20 atoms, 242 k-points, bands at 108 k-points, spin-polarised): 55 s on 16 vCPUs (AMD EPYC).", "r²SCAN single point with density of states (20 atoms, 81 k-points, 648-point k-mesh for the density of states, spin-polarised): 25 s on 16 vCPUs (AMD EPYC).", "r²SCAN+SOC single point with density of states (20 atoms, 81 k-points, 648-point k-mesh for the density of states): 97 s on 16 vCPUs (AMD EPYC).", "Together these used 5.7 vCPU-hours."]}}